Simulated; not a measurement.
{"material": "amorphous Si₅₂Al₃₅B₁₃ oxide", "nominal_atomic_percent": {"Al": 12.68, "B": 4.71, "O": 63.77, "Si": 18.84}, "how_its_cells_were_made": "The learned potential PET-MAD-S 1.6 cooled 6 melts of about 101 atoms (starting temperature 4300 to 4500 K) at 120 K/ps, with its pressure corrected to DFT's, to 45% of their starting temperature, and then to 300 K in a few ps. VASP, in r²SCAN+rVV10 without spin, then relaxed each glass's atoms and volume at 0 K. Springs kept the hot anions from pairing. So fast a quench leaves more disorder than a real glass has, and the composition may really crystallise or unmix.", "cell": "Number 2 of 6. One cell's values scatter about the glass's.", "atoms_in_the_cell": {"Al": 13, "B": 5, "O": 65, "Si": 19}, "structure": {"method": "A learned potential's quench, last relaxed in r²SCAN+rVV10 by our DFT code.", "cubic_cell_side_angstrom": 11.225, "positions_angstrom": {"Al": [[4.36, 3.46, 9.3], [10.84, 2.46, 5.84], [4.79, 1.95, 3.36], [0.01, 7.83, 2.9], [7.91, 2.19, 10.88], [10.67, 2.04, 2.57], [1.48, 9.89, 1.17], [3.96, 4.49, 3.57], [2.28, 9.2, 3.5], [1.54, 0.87, 3.81], [5.59, 3.76, 6.22], [8.1, 8.45, 3.06], [5.13, 1.21, 0.07]], "B": [[7.98, 6.01, 4.24], [5.17, 9.14, 5.73], [0.4, 5.02, 6.5], [10.47, 1.86, 9.94], [2.18, 2.82, 2.7]], "O": [[1.5, 8.33, 2.09], [3.13, 10.08, 0.7], [5.73, 9.83, 0.94], [4.2, 0.55, 10.05], [4.91, 3.01, 11.01], [8.17, 0.26, 5.25], [5.84, 10.29, 5.65], [10.35, 8.33, 6.47], [6.04, 1.02, 4.0], [7.24, 9.89, 3.42], [6.83, 0.63, 10.96], [7.33, 7.54, 1.8], [0.01, 1.73, 4.3], [2.7, 3.14, 9.02], [9.86, 0.56, 2.17], [4.99, 3.53, 2.37], [3.0, 1.91, 3.47], [8.4, 7.29, 4.31], [4.65, 0.77, 1.74], [4.66, 3.38, 4.81], [6.97, 9.36, 9.9], [4.8, 5.13, 9.23], [5.22, 2.83, 7.84], [4.19, 6.1, 4.16], [7.12, 2.86, 1.05], [0.97, 8.34, 4.51], [5.75, 7.94, 5.4], [1.22, 2.21, 6.91], [9.7, 1.64, 6.82], [10.4, 0.54, 9.6], [6.11, 5.36, 0.85], [11.12, 10.08, 0.57], [0.56, 11.01, 7.48], [0.69, 6.26, 6.0], [3.55, 9.41, 8.81], [8.95, 10.33, 7.44], [10.2, 3.61, 2.23], [10.87, 4.17, 5.79], [1.47, 10.65, 2.85], [3.87, 9.1, 6.18], [8.45, 10.06, 0.73], [1.19, 2.07, 2.13], [10.73, 9.23, 8.99], [1.64, 10.82, 9.83], [8.55, 7.9, 8.33], [0.98, 4.67, 7.71], [7.52, 6.82, 10.47], [9.85, 9.01, 2.61], [7.31, 2.96, 9.44], [3.98, 9.62, 3.14], [6.72, 5.61, 4.7], [3.05, 0.51, 7.78], [1.61, 8.53, 7.11], [2.04, 0.18, 5.33], [5.17, 5.54, 6.61], [7.25, 3.46, 6.66], [0.15, 2.7, 9.34], [2.43, 4.12, 2.81], [8.64, 4.99, 3.66], [9.61, 2.29, 10.87], [10.75, 6.25, 2.64], [3.51, 7.0, 7.86], [6.02, 7.37, 8.39], [8.78, 5.45, 1.06], [7.29, 1.01, 7.68]], "Si": [[1.77, 0.61, 6.82], [9.65, 8.94, 7.8], [3.15, 8.53, 7.52], [0.59, 7.85, 6.06], [7.27, 7.87, 9.3], [0.21, 10.68, 9.04], [4.36, 10.3, 1.71], [7.46, 6.32, 0.78], [5.84, 3.79, 1.0], [8.57, 0.52, 6.79], [9.66, 5.08, 2.39], [3.16, 10.94, 9.2], [6.83, 10.96, 4.52], [9.85, 10.33, 1.52], [1.28, 3.21, 8.33], [6.91, 2.55, 7.95], [7.02, 10.22, 0.04], [4.9, 6.25, 8.15], [5.42, 6.41, 5.14]]}}, "density": {"method": "The volume that VASP's r²SCAN+rVV10 gave after the learned potential's quench.", "known_error": "It was 4% from the measured density (root mean square) in 45 oxide glasses and dense films.", "g_per_cm3": 2.32}, "thermal_conductivity": {"method": "Calculated by the harmonic theory of Allen and Feldman, in r²SCAN+rVV10 without spin, by our plane-wave PAW DFT code. That relaxed the cell's atoms again at its volume, to 0.003 eV/Å, and found its force constants by perturbation theory, at 500 eV and Γ. They were interpolated to 4×4×4 wavevectors, with the long-ranged forces of the Born charges. A mode's diffusivity sums its couplings to the others by the heat flux, and we gave that sum's delta function a Gaussian's standard deviation of 1.5 meV, which is four spacings of the lower half of the modes. The modes have Bose–Einstein statistics, and the structure is frozen at every temperature. Anharmonicity, the long free paths of sound waves, any electrons' heat and a film's interfaces are left out.", "known_error": "It usually reads low, and it failed its check on films. For about 55 bulk oxide glasses at room temperature, it gave a median 0.8 of the measured value, and 0.65 to 1.1 for eight in ten. About a quarter of those were measured as diffusivities, which we multiplied by our own heat capacities. For 19 oxide and nitride films the median was 0.8 too, but that range was 0.5 to 1.6, and it predicted the changes between one laboratory's films no better than assuming none. In–Zn and In–Ga–Zn oxides read 0.45 to 0.75, and no oxide of Hf or Zr could be checked. Other temperatures are nearly unchecked, and the cold values can be much lower still, as Si₃N₄'s was at 100 K.", "at_300_k_w_per_m_k": 0.853, "along_x_y_and_z_at_300_k_w_per_m_k": [0.871, 0.942, 0.745], "by_temperature_w_per_m_k": {"100 K": 0.411, "150 K": 0.579, "200 K": 0.699, "250 K": 0.787, "300 K": 0.853, "400 K": 0.942, "500 K": 0.998, "600 K": 1.03}}, "dielectric_response": {"method": "Perturbation theory in r²SCAN+rVV10 by our DFT code, on a shifted 2×2×2 mesh, with the ions' part from the harmonic modes at Γ. One soft mode can dominate that part in a cell.", "known_error": "These weren't themselves checked against measurements. In 356 oxide cells both constants were a median 2% above those of a method in VASP, whose static constant erred by about 25% against measured oxides. That one was 1.6 to 1.8 times too high for five of nine films with much La or Zr, and only 0.4 to 0.6 of the four highest measured constants, those of Nb₂O₅, SrTa₂O₆, LaLuO₃ and a bismuth borate.", "electronic_dielectric_constant": 2.26, "static_dielectric_constant": 4.66, "mean_born_charges_e": {"Al": 2.67, "B": 2.15, "O": -1.63, "Si": 3.19}}, "run_times": ["r²SCAN+rVV10 relaxation, perturbation theory with a field and Allen–Feldman sums in our DFT code (102 atoms): 423 s on 16 vCPUs (AMD EPYC)."]}